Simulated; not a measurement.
{"formula": "C3H3N3S3", "space_group": "P-1", "property": "band gap", "method": {"name": "HSE06, without phonons or spin–orbit coupling, but for the values that name the coupling", "program": "dft", "known_error": ""}, "notes": ["Coordinates of k are in the reciprocal axes of the conventional cell."], "caution": "The crystal's structure or ground state is in some doubt; see the notes after the results.", "structure": {"cell": {"a": 5.62, "b": 7.059, "c": 8.828, "alpha": 106.13, "beta": 91.36, "gamma": 107.83}, "sites": [["C", "2i", 0.0734, 0.2877, 0.4559], ["C", "2i", 0.0691, 0.2866, 0.1811], ["C", "2i", 0.3086, 0.9025, 0.7269], ["H", "2i", 0.2689, 0.8827, 0.9535], ["H", "2i", 0.261, 0.8832, 0.4903], ["H", "2i", 0.3681, 0.4397, 0.3552], ["N", "2i", 0.1794, 0.8348, 0.8404], ["N", "2i", 0.1744, 0.8337, 0.5797], ["N", "2i", 0.1808, 0.3499, 0.3346], ["S", "2i", 0.2278, 0.3507, 0.6346], ["S", "2i", 0.2234, 0.3493, 0.0377], ["S", "2i", 0.3962, 0.9383, 0.2355]], "relaxed_in": "r²SCAN+rVV10", "starting_structure": "a measured one from the Crystallography Open Database"}, "values": {"band_gap_eV": 3.0, "gap_type": "indirect", "valence_top_at": "zone-boundary point k = (0.5, −0.5, 0)", "conduction_bottom_at": "zone-boundary point k = (0.5, −0.5, 0.5)", "least_direct_gap_eV": 3.1, "least_direct_gap_at": "zone-boundary point k = (0.5, 0, 0)", "band_gap_with_spin_orbit_eV": 3.0}, "ground_state": {"method": "r²SCAN+rVV10", "program": "dft", "energy_above_hull_meV_per_atom": 100, "band_gap_eV": 2.17, "magnetic_order": "none"}, "notes_on_the_results": {"notes": ["Spin–orbit coupling doesn't change the gap in r²SCAN on this structure, and so is taken not to change HSE06's.", "The remaining notes are on the crystal's structure and ground state.", "Learned potentials relaxed some other structures of this formula and put them higher, and DFT didn't calculate them, so one may still be lower."]}, "run_times": {"this_property": ["HSE06 single point with band energies (24 atoms, 36 k-points, bands at 8 k-points): 21 s on 16 vCPUs (AMD EPYC).", "r²SCAN single point (24 atoms, 36 k-points): 8 s on 4 vCPUs (AMD EPYC).", "r²SCAN single point (24 atoms, 140 k-points): 11 s on 16 vCPUs (AMD EPYC).", "r²SCAN single point with band energies, 3 runs (24 atoms, 36 k-points): from 6 s (bands at 15 k-points) to 8 s (bands at 36 k-points) on 16 vCPUs (AMD EPYC), summing to 21 s.", "r²SCAN+SOC single point with band energies (24 atoms, 36 k-points, with a search for the band edges over many further k-points): 14 s on 16 vCPUs (AMD EPYC).", "Together these used 18 vCPU-minutes.", "Of these, the runs added for a study of the band edges with spin–orbit coupling (methods run: r²SCAN, r²SCAN+SOC) used 13 vCPU-minutes.", "A calculation may also rest on runs that weren't added for it."]}}